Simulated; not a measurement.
{"formula": "La4InGe", "space_group": "C2/c", "property": "Bader charges", "method": {"name": "r²SCAN, with Bader's analysis of the density", "program": "our DFT code", "known_error": "In our tests on over 100 crystals, our DFT code's and VASP's mean charges of an element differed by 0.01 e in the median, and by about 0.3 e at most, in perchlorates, where our DFT code's match a calculation with all the electrons."}, "notes": ["Sites are numbered by element in the order of the structure's list, and are given only where an element's atoms differ by 0.05 e or more.", "A Bader charge is not an oxidation state: in a salt it's usually smaller, and in an alloy it also counts how the atoms share the space.", "Our own script averages the atoms' charges, and gives any maximum of the density on a bond between two like atoms of a non-metal or metalloid to those atoms.", "Electrons between the atoms, as in an electride, count as an atom's unless the density has a maximum there.", "The remaining notes are on the crystal's structure and ground state.", "r²SCAN can give a metal moments that are too large, or that the real one lacks, and can choose the wrong order."], "caution": "The crystal's structure or ground state is in some doubt; see the notes after the results.", "values": {"mean_charges_e": {"La": 0.85, "In": -1.79, "Ge": -1.62}, "charges_of_unlike_sites_e": {"La1": 0.74, "La2": 0.96}, "mean_basin_volumes_Å3": {"La": 30.9, "In": 42.7, "Ge": 30.0}}, "structure": {"cell": {"a": 9.128, "b": 13.91, "c": 6.552, "beta": 109.2}, "sites": [["La", "8f", 0.1094, 0.1826, 0.0605], ["La", "8f", 0.2069, 0.4193, 0.3829], ["In", "4e", 0, 0.6197, 0.25], ["Ge", "4e", 0, 0.9972, 0.25]], "relaxed_in": "r²SCAN", "starting_structure": "a calculated one from the Alexandria database"}, "ground_state": {"method": "r²SCAN", "program": "our DFT code", "energy_above_hull_meV_per_atom": 79, "magnetic_order": "antiferromagnetic", "kind_of_order_is_decided_in_this_method": false}, "notes_on_the_results": {"notes": ["The remaining notes are on the crystal's structure and ground state.", "The magnetic order is undecided, since the lowest states are too close to rank with confidence."]}, "run_times": {"this_property": ["Our DFT code, r²SCAN single point with Bader charges, 2 runs (24 atoms, 120 k-points, spin-polarised): 2.4 to 10 min each on 16 vCPUs."]}}